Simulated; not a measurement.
{"formula": "Ru2SnSi", "space_group": "P4/mmm", "property": "orbital make-up of the electronic states", "method": {"name": "r²SCAN, with Löwdin's projections of the states", "program": "our DFT code", "known_error": "In our tests on 61 crystals, our DFT code and VASP agreed within 0.05 eV on a centre and 1 point on a share nine times in ten, but another choice of orbitals often changes a share by 10 to 60% of itself, and typically moves a centre by 0.1 eV, or by 0.3 for an early metal's d and 0.7 for a metal's p."}, "notes": ["Our DFT code projects the states on free atoms' orbitals, made orthogonal by Löwdin's method, and our own script averages over energy, so counts and shares are approximate.", "A shell's centre is the mean energy of the middle 80% of its filled states, over all its element's atoms, and its marks are the means around their 10% and 90% points. Its count includes its share of the bonds, so a formally empty shell has one too.", "Energies are from the Fermi level, and states are counted down to −12 eV, or −17 for Sn 5s, Sn 5p and Si 3p. A shell may have gaps between its marks, so its centre is a mean and needn't be a level. Weight in a distant band can pull a mark far out, and the centre too.", "Densities of states are of both spins, and are converged to about 5%, except beside narrow peaks and in dips. Those at the Fermi level are averaged over about 0.1 eV, so beside a steep edge they take in its tail.", "The rest of the states lies in shells that aren't named, such as most elements' outer s, or in no orbital, as between the atoms. Most metals' empty p shells aren't projected on, so their neighbours' counts and shares take in part of that weight.", "These states are calculated without spin–orbit coupling, which would split Sn 5p."], "structure": {"cell": {"a": 3.003, "c": 6.414}, "sites": [["Ru", "2g", 0, 0, 0.2824], ["Sn", "1c", 0.5, 0.5, 0], ["Si", "1d", 0.5, 0.5, 0.5]], "relaxed_in": "r²SCAN", "starting_structure": "a calculated one from the Alexandria database"}, "values": {"filled_shells": {"Ru 4d": {"electrons_per_atom": 7.6, "centre_eV": -2.83, "lower_mark_eV": -6.1, "upper_mark_eV": -0.9}, "Sn 5s": {"electrons_per_atom": 1.2, "centre_eV": -8.92, "lower_mark_eV": -11.6, "upper_mark_eV": -3.1}, "Sn 5p": {"electrons_per_atom": 2.5, "centre_eV": -4.99, "lower_mark_eV": -9.3, "upper_mark_eV": -1.5}, "Si 3p": {"electrons_per_atom": 2.5, "centre_eV": -4.89, "lower_mark_eV": -8.2, "upper_mark_eV": -1.9}}, "states_at_the_fermi_level_per_eV_per_atom": 0.28, "mean_states_per_eV_per_atom_in_ranges_from_the_fermi_level": {"−1.5 to 0 eV": 0.68, "−0.3 to 0 eV": 0.28, "0 to 0.3 eV": 0.26, "0 to 1.5 eV": 0.51}, "shares_at_the_fermi_level_percent": {"Ru 4d": 63, "Sn 5p": 12, "Sn 5s": 7, "Si 3p": 6, "the rest": 12}, "states_at_the_fermi_level_per_eV_per_atom_of_its_element": {"Ru 4d": 0.35, "Sn 5s": 0.073, "Sn 5p": 0.13, "Si 3p": 0.07}}, "ground_state": {"method": "r²SCAN", "program": "our DFT code", "energy_above_hull_meV_per_atom": 102, "magnetic_order": "none"}, "notes_on_the_results": {"notes": ["Within 1.5 eV of the Fermi level the density of states, per eV and atom and averaged over about 0.1 eV, is highest (1.17) at the lower end of that range. Within 1.5 eV of the Fermi level it is lowest (0.26) at +0.10 eV."]}, "run_times": {"this_property": ["Our DFT code, r²SCAN single point with density of states (4 atoms, 864 k-points, 4,840-point k-mesh for the density of states): 29 s on 4 vCPUs (Intel Xeon)."]}}